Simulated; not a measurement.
{"formula": "V4CAs2N", "space_group": "P-3m1", "property": "electric field gradients and quadrupole couplings", "method": {"name": "r²SCAN", "program": "dft", "known_error": "In our tests on 74 crystals, none a known magnet or with a U, 83 quadrupole couplings lay typically 10% from the measured ones, but small ones can be far off, and in four salts with nearly degenerate d orbitals Fe's Mössbauer splittings were mostly 1.6 to 3 times too large."}, "notes": ["The gradients are for atoms at rest. Vzz is the tensor's principal value of largest size. A coupling is the size of eQVzz/h, for the isotope's tabulated quadrupole moment Q (Stone, IAEA, INDC(NDS)-0833, 2021). A site's number counts its element's sites in the structure's order.", "The gradients are those of the magnetic state, whose order, uneven filling of the orbitals or slight distortion can give a site a gradient or an asymmetry that the structure's symmetry forbids. Where it makes a site's atoms differ, the largest is given. An NQR line leaves out the hyperfine field of that order, which would split it.", "The remaining notes are on the crystal's structure and ground state.", "r²SCAN can give a metal moments that are too large, or that the real one lacks, and can choose the wrong order."], "caution": "Some of these results are doubtful; see the notes after them.", "structure": {"cell": {"a": 3.097, "c": 11.405}, "sites": [["V", "2d", "1/3", "2/3", 0.0908], ["V", "2d", "1/3", "2/3", 0.4122], ["C", "1a", 0, 0, 0], ["As", "2d", "1/3", "2/3", 0.7503], ["N", "1b", 0, 0, 0.5]], "relaxed_in": "r²SCAN", "starting_structure": "a calculated one from the Open Quantum Materials Database"}, "values": {"sites": {"V1": {"Vzz_1e21_V_per_m2": 0.0}, "V2": {"Vzz_1e21_V_per_m2": -0.16, "asymmetry": 0.0, "isotope": "51V", "quadrupole_coupling_size_MHz": 0.197, "highest_NQR_line_MHz": 0.042}, "C": {"Vzz_1e21_V_per_m2": 0.29, "asymmetry": 0.0}, "As": {"Vzz_1e21_V_per_m2": -11.3, "asymmetry": 0.0, "Vzz_axis": "along c", "isotope": "75As", "quadrupole_coupling_size_MHz": 85.3, "highest_NQR_line_MHz": 42.7}, "N": {"Vzz_1e21_V_per_m2": -0.03}}}, "ground_state": {"method": "r²SCAN", "program": "dft", "energy_above_hull_meV_per_atom": 87, "magnetic_order": "antiferromagnetic"}, "notes_on_the_results": {"notes": ["By Löwdin's projections, As's p orbital along the axis of Vzz holds 1.37 electrons, and the two across it 1.18 each on average. These counts move charge from anions to cations, so they compare only between sites with like neighbours, and to about 0.03 electron. In our tests an imbalance of under 0.2 electron followed the gradient poorly.", "At V1, Vzz is under 0.005 in size, and is counted as zero.", "At V2, C and N, a coarser mesh of k-points may change the gradient by up to a quarter, or by 0.04 × 10²¹ V/m² where it is small.", "At N the asymmetry comes out as 0.00, and 14N's coupling and highest NQR line as 0.014 and 0.011 MHz. Only Vzz is given as a value, and it shows only that the gradient is near zero, since in a metal so small a one may be mostly the k-mesh's noise."]}, "run_times": {"this_property": ["r²SCAN single point with electric field gradients, 2 runs (8 atoms, spin-polarised): 1.9 min (2,178 k-points) and 3.3 min (5,408 k-points) on 16 vCPUs (AMD EPYC).", "r²SCAN single point (8 atoms, 1,152 k-points, spin-polarised): 69 s on 16 vCPUs (AMD EPYC).", "Together these used 1.7 vCPU-hours."]}}